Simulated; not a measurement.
{"formula": "Sc3FeAg", "space_group": "P2_1/m", "property": "orbital make-up of the electronic states", "method": {"name": "r²SCAN, with Löwdin's projections of the states", "program": "our DFT code", "known_error": "In our tests on 61 crystals, our DFT code and VASP agreed within 0.05 eV on a centre and 1 point on a share nine times in ten, but another choice of orbitals often changes a share by 10 to 60% of itself, and typically moves a centre by 0.1 eV, or by 0.3 for an early metal's d and 0.7 for a metal's p."}, "notes": ["Our DFT code projects the states on free atoms' orbitals, made orthogonal by Löwdin's method, and our own script averages over energy, so counts and shares are approximate.", "A shell's centre is the mean energy of the middle 80% of its filled states, over all its element's atoms, and its marks are the means around their 10% and 90% points. Its count includes its share of the bonds, so a formally empty shell has one too.", "Energies are from the Fermi level, and states are counted down to −12 eV, or −17 for Sc 3d. A shell may have gaps between its marks, so its centre is a mean and needn't be a level. Weight in a distant band can pull a mark far out, and the centre too.", "Densities of states are of both spins, and are converged to about 5%, except beside narrow peaks and in dips. Those at the Fermi level are averaged over about 0.1 eV, so beside a steep edge they take in its tail.", "The rest of the states lies in shells that aren't named, such as most elements' outer s, or in no orbital, as between the atoms. Most metals' empty p shells aren't projected on, so their neighbours' counts and shares take in part of that weight.", "The d shell of Sc is wide enough to take in part of the neighbours' states, so its weight in the filled states and at the Fermi level can be too high.", "The remaining notes are on the crystal's structure and ground state.", "r²SCAN puts the magnetic metals Cr, Fe and Co too low in energy beside many of their compounds, so one that has been made can seem unstable, most of all where that element is among its competing phases.", "r²SCAN can give a metal moments that are too large, or that the real one lacks, and can choose the wrong order."], "values": {"filled_shells": {"Sc 3d": {"electrons_per_atom": 1.8, "centre_eV": -1.37, "lower_mark_eV": -3.9, "upper_mark_eV": -0.2}, "Fe 3d": {"electrons_per_atom": 6.9, "centre_eV": -2.36, "lower_mark_eV": -3.7, "upper_mark_eV": -0.9}, "Ag 4d": {"electrons_per_atom": 9.7, "centre_eV": -5.4, "lower_mark_eV": -5.7, "upper_mark_eV": -5.1}}, "states_at_the_fermi_level_per_eV_per_atom": 0.67, "mean_states_per_eV_per_atom_in_ranges_from_the_fermi_level": {"−1.5 to 0 eV": 0.87, "−0.3 to 0 eV": 0.78, "0 to 0.3 eV": 0.79, "0 to 1.5 eV": 1.22}, "shares_at_the_fermi_level_percent": {"Sc 3d": 66, "Fe 3d": 13, "Ag 4d": 1, "the rest": 20}, "states_at_the_fermi_level_per_eV_per_atom_of_its_element": {"Sc 3d": 0.74, "Fe 3d": 0.42, "Ag 4d": 0.039}}, "structure": {"cell": {"a": 7.938, "b": 3.377, "c": 8.059, "beta": 109.1}, "sites": [["Sc", "2e", 0.0849, 0.25, 0.3344], ["Sc", "2e", 0.2854, 0.25, 0.9405], ["Sc", "2e", 0.5736, 0.25, 0.6859], ["Fe", "2e", 0.9057, 0.25, 0.9281], ["Ag", "2e", 0.7212, 0.25, 0.3571]], "relaxed_in": "r²SCAN", "starting_structure": "a calculated one from the Alexandria database"}, "ground_state": {"method": "r²SCAN", "program": "our DFT code", "energy_above_hull_meV_per_atom": 84, "magnetic_order": "ferrimagnetic"}, "notes_on_the_results": {"notes": ["Within 1.5 eV of the Fermi level the density of states, per eV and atom and averaged over about 0.1 eV, is highest (1.55) at +0.90 eV. Within 1.5 eV of the Fermi level it is lowest (0.59) at −0.75 eV."]}, "run_times": {"this_property": ["Our DFT code, r²SCAN single point with density of states (10 atoms, 275 k-points, 1,539-point k-mesh for the density of states, spin-polarised): 1.8 min on 16 vCPUs (AMD EPYC)."]}}